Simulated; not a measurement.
{"property": "migration barrier of a dopant or an impurity", "host": "WS2", "host_structure": "bulk 2H", "guest": "Si", "defect": "interstitial Si", "charge": 2, "unpaired_electrons": 0, "choice_of_charge": "A rough first look in r²SCAN tried the charges +4, +2 and 0, and set aside +4, for which it had no lowest form that held its carriers. This one was taken as the lowest of the rest over part of the gap. It needn't be the stable one at a given Fermi level.", "definition": "The highest point of the lowest path that was found on which the guest can travel without end in at least one direction, counted from the defect's lowest form (a form is a relaxed local minimum), at a fixed charge and spin. As for diffusion in equilibrium, the path needn't pass through that form, though a guest that starts there has to get out of it first. The guest may take a host atom's site while that atom stays beside it (within 3.3 Å for the lowest form, unless the path has a lower one, and about 4.7 Å on the way, or 0.3 Å more in the larger cell). It leaves out the energy to form the defect, and any trapping at others.", "method": "Plane-wave PAW DFT in our DFT code, on the host's measured lattice (Schutte et al., 1987, doi:10.1016/0022-4596(87)90057-0), with the supercell fixed and all atoms free, but for one far atom in each layer, whose two coordinates along the layer were fixed to keep the layers in register. Forms were relaxed from many starts and joined by climbing-image elastic bands, in r²SCAN at 420 eV, in 72 sites with one mean-value k-point. The search then went on from its low forms and hops in 192 sites with one mean-value k-point. In all it took 66 relaxations and 28 bands in r²SCAN. r²SCAN's barrier is from single points on the deciding structures, at 520 eV with 2×2×2 k-points. HSE06's adds to each of those the change from r²SCAN to HSE06 in the 72-site cell, where both relaxed the forms and the bands. HSE06 had no search of its own. The barrier has no spin polarisation. Single points at 420 eV, with the searches' k-points, then tested the lowest form and the highest saddle against r²SCAN's triplet and, if that lay under 2.5 eV above, against a start with opposite spins. Warnings about magnetism can come from those. A charged cell has a uniform background, and no correction, which would nearly cancel in a barrier. There is no zero-point, thermal, spin–orbit or added dispersion term.", "known_errors": "Against measured barriers of interstitials, r²SCAN missed 13 in covalent semiconductors, mostly silicon, by 0.11 eV on average (at worst 0.75 too low); 5 of H, Li and He in TiO₂, SnO₂ and In₂O₃ by 0.42 eV on average (at worst 1.15 too low); and 10 loosely measured ones, most in nitrides, by 0.43 eV on average (at worst 1.15 too low). HSE06 did about as well. None was of a halogen or in HfO₂, ZrO₂ or Al₂O₃, and a measured barrier can include trapping or be along a harder direction. The search can miss a lower form or path. A second one, with other random starts and twice the effort, moved 3 of 97 barriers by over 0.1 eV. VASP, on the same structures, came within 0.02 eV of 18 r²SCAN barriers of closed-shell defects in hosts with a gap, on average, and 0.11 at worst.", "doubts": ["Some of these results are doubtful; see the notes after them."], "migration_barrier_eV": {"r2SCAN": 1.3, "HSE06": 1.3}, "r2SCAN_barrier_is_for_travel": "within the (0 0 1) plane", "directions": {"about": "These are r²SCAN's as relaxed, and those by extent count from form A. Directions and planes are in the conventional cell, and stand for their equivalents, which together may span more dimensions than one path does. All but the lowest had a lighter search, and so are upper bounds.", "r2SCAN_barriers_by_extent_of_travel_eV": {"within the (0 0 1) plane": 1.3}}, "path": {"about": "Structures and energies here are r²SCAN's as relaxed, before the final single points, and energies count from form A. A letter stands for all of a form's copies by symmetry, and a hop may be taken either way. Up to five of the lowest forms are listed, with those on the path. Other atoms than those named may lie well off their sites.", "forms": {"A": {"r2SCAN_energy_eV": 0.0, "is": "Si between the sites. Nearest to the guest are 6 S at 2.40 Å."}, "B": {"r2SCAN_energy_eV": 1.89, "is": "Si between the sites. Nearest to the guest are 1 S at 2.06 Å, 3 S at 2.29 to 2.33 Å and 1 W at 2.40 Å."}, "C": {"r2SCAN_energy_eV": 4.1, "is": "Si between the sites. Nearest to the guest are 3 W at 2.22 to 2.23 Å and 6 S at 2.39 to 2.41 Å."}}, "hops": [{"hop": 1, "between": ["A", "A"], "largest_moves": "Si by 3.1 Å", "r2SCAN_energies_along_it_eV": [0.0, 0.17, 0.82, 1.28, 1.3, 1.28, 1.21, 0.54, 0.11, 0.0], "is_the_highest": true}], "a_sequence_of_hops_that_repeats": [1], "at_the_highest_saddle": "Nearest to the guest are 4 S at 2.25 to 2.29 Å."}, "r2SCAN_as_relaxed_by_sites_in_the_supercell_eV": {"72": 1.41, "192": 1.3, "72, for the larger cell's form and saddle": 1.41}, "structures": {"about": "The cells are the host's measured ones. The atoms are those within 4.5 Å of the guest, in Å from it, as r²SCAN relaxed them. The saddle needn't lie beside the lowest form.", "space_group": "P6_3/mmc (194)", "conventional_cell_ang": [[3.153, 0.0, 0.0], [-1.577, 2.731, 0.0], [0.0, 0.0, 12.323]], "supercell_ang": [[12.612, 0.0, 0.0], [-6.306, 10.922, 0.0], [0.0, 0.0, 24.646]], "lowest_form": ["Si 0.00 0.00 0.00", "S -1.58 -0.92 1.55", "S 0.00 1.83 1.55", "S 0.00 -1.83 -1.55", "S 1.58 0.92 -1.55", "S 1.59 -0.92 1.55", "S -1.59 0.92 -1.55", "W -1.59 0.92 3.12", "W 1.59 0.92 3.12", "W 0.00 -1.83 3.12", "W -1.59 -0.92 -3.12", "W 1.59 -0.92 -3.12", "W 0.00 1.83 -3.12", "S 3.16 1.83 1.55", "S -3.16 -1.83 -1.55", "S -3.16 1.83 1.55", "S 3.16 -1.83 -1.55", "S 0.00 3.65 -1.55", "S 0.00 -3.65 1.55"], "highest_saddle": ["Si 0.00 0.00 0.00", "S 0.02 1.79 1.36", "S 0.03 -0.29 -2.26", "S -1.57 -1.07 1.26", "S 1.60 -1.06 1.24", "W 0.02 -0.13 2.89", "S -1.53 2.48 -1.98", "S 1.58 2.49 -1.98", "S -3.10 -0.23 -2.00", "S 3.15 -0.23 -2.00", "S -3.13 1.69 1.25", "S 3.17 1.69 1.25", "S -1.55 -2.94 -2.00", "S 1.60 -2.94 -2.01", "W 0.03 1.62 -3.61", "S 0.02 -3.82 1.23", "W -1.60 -1.16 -3.65", "W 1.65 -1.17 -3.65", "W -1.59 2.60 2.87", "W 1.64 2.60 2.87", "W -3.14 -0.13 2.82", "W 3.18 -0.13 2.81", "W -1.54 -2.91 2.82", "W 1.57 -2.90 2.81"]}, "notes_on_the_results": {"doubts": ["r²SCAN's barrier changed by -0.11 eV from the smaller supercell to the larger, so it may not be converged in the cell's size. The larger has twice as many layers but is only 15% wider, so the guest is hardly more dilute along them."]}, "warnings_in_any_run_including_those_set_aside": {"cutoff_below_recommended": "The cutoff of 420 eV is below the recommended 500 eV.", "neb_end_point": "The last end point has a residual force of 0.07 eV/Å, so the barrier from this end point is underestimated.", "neb_electronic_states": "The barrier may be based on energies from two different electronic states.", "lost_moment": "An atom or the cell lost its initial magnetic moment."}, "run_times": ["a first look at one charge, with several r²SCAN relaxations side by side, in our DFT code (73 atoms): 305 s on 16 vCPUs (AMD EPYC).", "a stretch of the search, which is many r²SCAN relaxations and elastic bands, in our DFT code, 2 runs (73 to 193 atoms): 3,661 to 4,292 s each on 16 vCPUs (AMD EPYC).", "r²SCAN single point, in our DFT code, 2 runs (73 atoms): 19 to 21 s each on 16 vCPUs (AMD EPYC).", "r²SCAN single point, at the higher cutoff and on the finer mesh, in our DFT code, 2 runs (193 atoms): 203 to 231 s each on 16 vCPUs (AMD EPYC).", "relaxations in r²SCAN and then in HSE06, in our DFT code (73 atoms): 95 s on 16 vCPUs (AMD EPYC).", "elastic bands in r²SCAN and then in HSE06, with their ends' relaxations, in our DFT code (73 atoms): 506 s on 16 vCPUs (AMD EPYC).", "HSE06 single point, in our DFT code (73 atoms): 91 s on 16 vCPUs (AMD EPYC).", "r²SCAN single points that test a closed shell against spin-polarised states, in our DFT code (193 atoms): 490 s on 16 vCPUs (AMD EPYC).", "r²SCAN and HSE06 single points that test a closed shell against spin-polarised states, in our DFT code, 2 runs (73 atoms): 335 to 382 s each on 16 vCPUs (AMD EPYC)."]}